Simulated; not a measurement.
{"formula": "Ca2LaYS4", "space_group": "P2/m", "property": "orbital make-up of the electronic states", "method": {"name": "r²SCAN, with Löwdin's projections of the states", "program": "our DFT code", "known_error": "In our tests on 61 crystals, our DFT code and VASP agreed within 0.05 eV on a centre and 1 point on a share nine times in ten, but another choice of orbitals often changes a share by 10 to 60% of itself, and typically moves a centre by 0.1 eV, or by 0.3 for an early metal's d and 0.7 for a metal's p."}, "notes": ["Our DFT code projects the states on free atoms' orbitals, made orthogonal by Löwdin's method, and our own script averages over energy, so counts and shares are approximate.", "A shell's centre is the mean energy of the middle 80% of its filled states, over all its element's atoms, and its marks are the means around their 10% and 90% points. Its count includes its share of the bonds, so a formally empty shell has one too.", "Energies are from the Fermi level, and states are counted down to −12 eV, or −17 for La 5d, Y 4d and S 3p. A shell may have gaps between its marks, so its centre is a mean and needn't be a level. Weight in a distant band can pull a mark far out, and the centre too.", "Densities of states are of both spins, and are converged to about 5%, except beside narrow peaks and in dips. Those at the Fermi level are averaged over about 0.1 eV, so beside a steep edge they take in its tail.", "The rest of the states lies in shells that aren't named, such as most elements' outer s, or in no orbital, as between the atoms. Most metals' empty p shells aren't projected on, so their neighbours' counts and shares take in part of that weight.", "The empty d shell of Ca is projected on for the shares, and not for the counts.", "The d shells of Ca, La and Y are wide enough to take in part of the neighbours' states, so their weight in the filled states and at the Fermi level can be too high.", "The f shell of La is empty in the free atom, so its count is mixed in from other states, and its weight in the filled states and at the Fermi level depends much on the projection."], "values": {"filled_shells": {"La 5d": {"electrons_per_atom": 2.2, "centre_eV": null, "lower_mark_eV": null, "upper_mark_eV": -0.2}, "La 4f": {"electrons_per_atom": 0.2, "centre_eV": -3.23, "lower_mark_eV": -5.2, "upper_mark_eV": -0.1}, "Y 4d": {"electrons_per_atom": 2.0, "centre_eV": null, "lower_mark_eV": null, "upper_mark_eV": -0.2}, "S 3p": {"electrons_per_atom": 5.0, "centre_eV": -4.79, "lower_mark_eV": -5.8, "upper_mark_eV": -4.0}}, "states_at_the_fermi_level_per_eV_per_atom": 0.37, "mean_states_per_eV_per_atom_in_ranges_from_the_fermi_level": {"−1.5 to 0 eV": 0.17, "−0.3 to 0 eV": 0.35, "0 to 0.3 eV": 0.36, "0 to 1.5 eV": 0.62}, "shares_at_the_fermi_level_percent": {"Y 4d": 32, "La 5d": 31, "Ca 3d": 17, "S 3p": 8, "La 4f": 5, "the rest": 6}, "states_at_the_fermi_level_per_eV_per_atom_of_its_element": {"Ca 3d": 0.26, "La 5d": 0.93, "La 4f": 0.15, "Y 4d": 0.94, "S 3p": 0.062}}, "structure": {"cell": {"a": 6.955, "b": 4.002, "c": 7.03, "beta": 109.12}, "sites": [["Ca", "1a", 0, 0, 0], ["Ca", "1e", 0.5, 0.5, 0], ["La", "1f", 0, 0.5, 0.5], ["Y", "1g", 0.5, 0, 0.5], ["S", "2m", 0.2624, 0, 0.7573], ["S", "2n", 0.2595, 0.5, 0.2502]], "relaxed_in": "r²SCAN", "starting_structure": "a calculated one from the Alexandria database"}, "ground_state": {"method": "r²SCAN", "program": "our DFT code", "energy_above_hull_meV_per_atom": 52, "magnetic_order": "none"}, "notes_on_the_results": {"notes": ["Part of La 5d lies far down, among the s bands, which pull its lower mark down to −11.5 eV, and can pull its centre too, which comes out at −4.05 eV, so neither is given as a value.", "Part of Y 4d lies far down, among the s bands, which pull its lower mark down to −11.2 eV, and can pull its centre too, which comes out at −4.03 eV, so neither is given as a value.", "Within 1.5 eV of the Fermi level the density of states, per eV and atom and averaged over about 0.1 eV, is highest (1.50) at the upper end of that range. Unaveraged, it is under 0.002, as in a gap or a very light band, from about −3.41 to −1.31 eV."]}, "run_times": {"this_property": ["Our DFT code, r²SCAN single point with density of states, 2 runs (8 atoms, 324 k-points, 1,600-point k-mesh for the density of states): 24 to 25 s each on 16 vCPUs (AMD EPYC).", "Of these, the runs added for the analysis of the shells (methods run: r²SCAN) used 6.4 vCPU-minutes.", "Of these, the runs added for the analysis of the Fermi level (methods run: r²SCAN) used 6.7 vCPU-minutes.", "A calculation may also rest on runs that weren't added for it."]}}